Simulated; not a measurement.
{"formula": "V2NiPt3", "space_group": "Cmmm", "property": "orbital make-up of the electronic states", "method": {"name": "r²SCAN, with Löwdin's projections of the states", "program": "our DFT code", "known_error": "In our tests on 61 crystals, our DFT code and VASP agreed within 0.05 eV on a centre and 1 point on a share nine times in ten, but another choice of orbitals often changes a share by 10 to 60% of itself, and typically moves a centre by 0.1 eV, or by 0.3 for an early metal's d and 0.7 for a metal's p."}, "notes": ["Our DFT code projects the states on free atoms' orbitals, made orthogonal by Löwdin's method, and our own script averages over energy, so counts and shares are approximate.", "A shell's centre is the mean energy of the middle 80% of its filled states, over all its element's atoms, and its marks are the means around their 10% and 90% points. Its count includes its share of the bonds, so a formally empty shell has one too.", "Energies are from the Fermi level, and states are counted down to −12 eV, or −17 for V 3d. A shell may have gaps between its marks, so its centre is a mean and needn't be a level. Weight in a distant band can pull a mark far out, and the centre too.", "Densities of states are of both spins, and are converged to about 5%, except beside narrow peaks and in dips. Those at the Fermi level are averaged over about 0.1 eV, so beside a steep edge they take in its tail.", "The rest of the states lies in shells that aren't named, such as most elements' outer s, or in no orbital, as between the atoms. Most metals' empty p shells aren't projected on, so their neighbours' counts and shares take in part of that weight.", "These states are calculated without spin–orbit coupling, which would split Pt 5d.", "The remaining notes are on the crystal's structure and ground state.", "r²SCAN can give a metal moments that are too large, or that the real one lacks, and can choose the wrong order.", "r²SCAN's large moments on V made several metals' volumes over 5% too large in our tests."], "structure": {"cell": {"a": 3.858, "b": 11.492, "c": 3.771}, "sites": [["V", "4i", 0, 0.333, 0], ["Ni", "2a", 0, 0, 0], ["Pt", "2c", 0.5, 0, 0.5], ["Pt", "4j", 0, 0.166, 0.5]], "relaxed_in": "r²SCAN", "starting_structure": "a calculated one from the Alexandria database"}, "values": {"filled_shells": {"V 3d": {"electrons_per_atom": 3.8, "centre_eV": -2.22, "lower_mark_eV": -5.6, "upper_mark_eV": -0.3}, "Ni 3d": {"electrons_per_atom": 8.8, "centre_eV": -1.92, "lower_mark_eV": -4.1, "upper_mark_eV": -0.8}, "Pt 5d": {"electrons_per_atom": 8.9, "centre_eV": -4.28, "lower_mark_eV": -6.2, "upper_mark_eV": -1.8}}, "states_at_the_fermi_level_per_eV_per_atom": 0.92, "mean_states_per_eV_per_atom_in_ranges_from_the_fermi_level": {"−1.5 to 0 eV": 0.96, "−0.3 to 0 eV": 0.77, "0 to 0.3 eV": 1.03, "0 to 1.5 eV": 0.99}, "shares_at_the_fermi_level_percent": {"V 3d": 51, "Pt 5d": 23, "Ni 3d": 16, "the rest": 10}, "states_at_the_fermi_level_per_eV_per_atom_of_its_element": {"V 3d": 1.4, "Ni 3d": 0.91, "Pt 5d": 0.43}}, "ground_state": {"method": "r²SCAN", "program": "our DFT code", "energy_above_hull_meV_per_atom": 60, "magnetic_order": "antiferromagnetic"}, "notes_on_the_results": {"notes": ["Within 1.5 eV of the Fermi level the density of states, per eV and atom and averaged over about 0.1 eV, is highest (1.39) at the lower end of that range. Within 1.5 eV of the Fermi level it is lowest (0.72) at −0.20 eV."]}, "run_times": {"this_property": ["Our DFT code, r²SCAN single point with density of states (12 atoms, 294 k-points, 2,028-point k-mesh for the density of states, spin-polarised): 91 s on 16 vCPUs (AMD EPYC)."]}}